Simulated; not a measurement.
{"formula": "Ga2AlVO6", "space_group": "C2/c", "property": "magnetic ordering temperature, exchange couplings and magnons", "method": {"name": "r²SCAN linear response, with a classical Monte Carlo", "program": "The DFT code and UppASD 6.0.2", "known_error": "On insulators it came within a fifth of the measured ordering temperature for 10 of 16 in our first test, but within a quarter for only 3 of 11 in a second, where it gave 0.5 to 5 times the measured one."}, "notes": ["The spins are turned slightly, with all the electrons free to relax, and the energy is mapped on E = −Σ J e·e over pairs of unit vectors, so a positive J favours parallel spins.", "The magnons are from linear spin-wave theory without anisotropy.", "The response is on a k-mesh of 90 points, with 212 empty bands and a smearing of 0.05 eV.", "The response leaves out the U with which the crystal was relaxed.", "The Curie–Weiss temperature is much rougher than an ordering temperature, and can have the wrong sign where couplings compete.", "A coupling's neighbours are the number of such pairs that an atom of its first site has, on average.", "With the same couplings, quantum spins S would have mean-field and Curie–Weiss temperatures (S + 1)/S times as large as these classical ones.", "The remaining notes are on the crystal's structure and ground state.", "In our tests on oxides, the gap in r²SCAN with a U missed measured ones by 0.5 eV on average, and was about as often too wide as too narrow.", "r²SCAN+U can choose the wrong magnetic order, or give one to a crystal that really has none."], "caution": "Some of these results are doubtful; see the notes after them.", "structure": {"cell": {"a": 9.393, "b": 8.611, "c": 5.131, "beta": 97.61}, "sites": [["Ga", "8f", 0.1886, 0.0963, 0.2981], ["Al", "4e", 0, 0.7685, 0.25], ["V", "4e", 0, 0.4091, 0.25], ["O", "8f", 0.1057, 0.2517, 0.089], ["O", "8f", 0.1121, 0.4044, 0.6277], ["O", "8f", 0.129, 0.0879, 0.6292]], "relaxed_in": "r²SCAN+U (U = 1 eV on V)", "starting_structure": "a calculated one from the Alexandria database"}, "values": {"neel_temperature_K": null, "mean_field_temperature_K": 311, "curie_weiss_temperature_K": -320, "model_keeps_the_order": true, "magnon_bandwidth_meV": 83, "fastest_magnon_speed_km_per_s": 32, "slowest_magnon_speed_km_per_s": 6.9, "mean_spins_with_what_they_induce_μB": {"V": 1.91}, "chief_couplings": [{"pair": "V–V", "distance_Å": 3.01, "neighbours": 2, "spins": "opposed", "J_meV": -40.3}, {"pair": "V–V", "distance_Å": 5.13, "neighbours": 2, "spins": "parallel", "J_meV": -0.7}, {"pair": "V–V", "distance_Å": 5.74, "neighbours": 2, "spins": "opposed", "J_meV": -0.5}]}, "ground_state": {"method": "r²SCAN+U", "program": "dft", "energy_above_hull_meV_per_atom": 0, "magnetic_order": "antiferromagnetic"}, "notes_on_the_results": {"notes": ["In this calculation it is an insulator.", "All of one atom's couplings add up to: V +80.4 meV. In such a sum each counts as positive where it favours this order. The model fades them out between 7 and 14 Å, and each sum is of the faded ones, though the chief couplings are given whole. In the model, parallel spins lie 82 meV per spin above this order, with the structure held.", "In the model this order is stable against every small turn, so no spiral, canting or other order lies lower.", "In a classical Monte Carlo (UppASD) it orders at 49 K, against 311 K in mean field. Its couplings of over a twentieth of the strongest join the spins only into chains. The Monte Carlo's figure then rests on what little holds the order together, and on the shape of the sample that was simulated, so it isn't given as a value. Whether and where the real crystal orders would also depend on quantum fluctuations and on the anisotropy, which is left out."]}, "run_times": {"this_property": ["r²SCAN single point (20 atoms, 90 k-points, spin-polarised, light settings): 19 s on 16 vCPUs (AMD EPYC).", "r²SCAN single point with exchange couplings (20 atoms, 90 k-points, spin-polarised): 3.8 min on 16 vCPUs (AMD EPYC).", "UppASD, classical Heisenberg Monte Carlo temperature scan with the model's ground state and spin waves (2 spins and 106 couplings per cell, supercells of some thousands of spins): 13 s on 16 vCPUs (Intel Xeon).", "Together these used 69 vCPU-minutes."]}}